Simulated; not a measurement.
{"formula": "VCo5Ga2", "space_group": "I4/mmm", "property": "electric field gradients and quadrupole couplings", "method": {"name": "r²SCAN", "program": "dft", "known_error": "In our tests on 74 crystals, none a known magnet or with a U, 83 quadrupole couplings lay typically 10% from the measured ones, but small ones can be far off, and in four salts with nearly degenerate d orbitals Fe's Mössbauer splittings were mostly 1.6 to 3 times too large."}, "notes": ["The gradients are for atoms at rest. Vzz is the tensor's principal value of largest size. A coupling is the size of eQVzz/h, for the isotope's tabulated quadrupole moment Q (Stone, IAEA, INDC(NDS)-0833, 2021). A site's number counts its element's sites in the structure's order.", "The gradients are those of the magnetic state, whose order, uneven filling of the orbitals or slight distortion can give a site a gradient or an asymmetry that the structure's symmetry forbids. Where it makes a site's atoms differ, the largest is given. An NQR line leaves out the hyperfine field of that order, which would split it.", "The remaining notes are on the crystal's structure and ground state.", "r²SCAN puts the magnetic metals Cr, Fe and Co too low in energy beside many of their compounds, so one that has been made can seem unstable, most of all where that element is among its competing phases.", "r²SCAN can give a metal moments that are too large, or that the real one lacks, and can choose the wrong order."], "caution": "Some of these results are doubtful; see the notes after them.", "structure": {"cell": {"a": 4.059, "c": 11.315}, "sites": [["V", "2a", 0, 0, 0], ["Co", "2b", 0, 0, 0.5], ["Co", "8g", 0, 0.5, 0.1196], ["Ga", "4e", 0, 0, 0.2516]], "relaxed_in": "r²SCAN", "starting_structure": "a calculated one from the Alexandria database"}, "values": {"sites": {"V": {"Vzz_1e21_V_per_m2": 1.22, "asymmetry": 0.0, "isotope": "51V", "quadrupole_coupling_size_MHz": 1.54, "highest_NQR_line_MHz": 0.329}, "Co1": {"Vzz_1e21_V_per_m2": -1.37, "asymmetry": 0.0, "isotope": "59Co", "quadrupole_coupling_size_MHz": 13.9, "highest_NQR_line_MHz": 2.99}, "Co2": {"Vzz_1e21_V_per_m2": -3.16, "asymmetry": 0.25, "isotope": "59Co", "quadrupole_coupling_size_MHz": 32.1, "highest_NQR_line_MHz": 6.84}, "Ga": {"Vzz_1e21_V_per_m2": -3.56, "asymmetry": 0.0, "Vzz_axis": "along c", "isotope": "69Ga", "quadrupole_coupling_size_MHz": 14.7, "highest_NQR_line_MHz": 7.36}}}, "ground_state": {"method": "r²SCAN", "program": "dft", "energy_above_hull_meV_per_atom": 76, "magnetic_order": "ferromagnetic"}, "notes_on_the_results": {"notes": ["By Löwdin's projections, Ga's p orbital along the axis of Vzz holds 1.02 electrons, and the two across it 0.84 each on average. These counts move charge from anions to cations, so they compare only between sites with like neighbours, and to about 0.03 electron. In our tests an imbalance of under 0.2 electron followed the gradient poorly.", "At V, Co1 and Co2, a coarser mesh of k-points may change the gradient by up to a quarter, or by 0.04 × 10²¹ V/m² where it is small.", "The remaining notes are on the crystal's structure and ground state.", "The crystal's relaxation moved far from the starting structure."]}, "run_times": {"this_property": ["r²SCAN single point with electric field gradients, 2 runs (8 atoms, spin-polarised): 49 s (2,048 k-points) and 82 s (4,000 k-points) on 16 vCPUs (AMD EPYC).", "r²SCAN single point (8 atoms, 864 k-points, spin-polarised): 1.7 min on 4 vCPUs (AMD EPYC).", "Together these used 42 vCPU-minutes."]}}